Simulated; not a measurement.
{"formula": "Cu2O", "space_group": "Imma", "property": "point defect", "of": {"defect": "Cu vacancy", "site_is_one_of": [["Cu", "4a", 0, 0, 0], ["Cu", "4c", 0.25, 0.25, 0.25]]}, "method": {"name": "r²SCAN supercell at one k-point, searched from several starting structures in PBEsol, corrected for its size, and set against HSE06's band edges", "program": "VASP 6.6.1, with our DFT code for the band edges and the permittivity, and pydefect 0.10.1 for the correction", "known_error": "This sort of defect wasn't checked systematically, but donors' levels deeper than 0.1 eV were 0.4 eV from measured ones on average, and anion vacancies' 0.6 eV; formation energies were 0.5 eV off for Schottky and Frenkel pairs, nearly all in halides, and a like calculation of neutral oxygen vacancies was 0.8 eV off; those tests had no host whose gap r²SCAN closes."}, "notes": ["Charges from +1 to −1 were calculated, in a supercell of 72 atoms whose images lie 10.0 Å apart. There, at one mean-value k-point, away from Γ, VASP relaxed eleven defect structures with PBEsol, and then, with r²SCAN, the best at each charge that the defect held. A relaxation stops, often at its first step in the second functional, once it is predicted to gain under 4 meV more in the first or 8 meV in the second, and that gain is counted. One that runs out of steps may have up to 50 meV left. The size correction (after Kumagai and Oba) uses a static permittivity of 8.5 to 14.2 by axis, from our DFT code's perturbation theory with r²SCAN. That functional gives this crystal next to no gap, so the permittivity is a rough one, from a coarse k-mesh that avoids the points of high symmetry.", "The remaining notes are on the crystal's structure and ground state.", "r²SCAN binds monovalent Cu in oxides too weakly against divalent Cu and the metal, by about 0.1 eV for each Cu atom in our test against measurement. So it makes Cu₂O unstable against CuO and Cu, though the real one is stable.", "r²SCAN puts Cu's and Ag's filled d levels too high, so such a compound's gap is typically 0.8 to 1.5 eV too narrow, and can close."], "caution": "Some of these results are doubtful; see the notes after them.", "structure": {"cell": {"a": 6.645, "b": 7.445, "c": 3.163}, "sites": [["Cu", "4a", 0, 0, 0], ["Cu", "4c", 0.25, 0.25, 0.25], ["O", "4e", 0, 0.25, 0.993]], "relaxed_in": "r²SCAN", "starting_structure": "a calculated one from the Open Quantum Materials Database"}, "values": {"stable_charges": null, "transition_levels": null, "formation_energy_with_fermi_level_at_valence_band_top_eV": null, "formation_energy_with_fermi_level_in_mid_gap_eV": null}, "ground_state": {"method": "r²SCAN", "program": "our DFT code", "energy_above_hull_meV_per_atom": 148, "magnetic_order": "none"}, "notes_on_the_results": {"notes": ["The band edges are HSE06's, by our DFT code, 0.8 eV apart. Aligned by the mean electrostatic potential, HSE06's valence-band top lies 0.82 eV below r²SCAN's, and its conduction-band bottom 0.01 eV below r²SCAN's, whose gap is 0.02 eV with the supercell's settings. Since its bands meet or nearly do, r²SCAN's edges needn't be the same states as HSE06's, so whatever rests on them is rough. Unless it is said below, a deep level stays put while those edges move, so its depth changes by that edge's shift.", "The defect's levels aren't settled, since at a charge of +1 and −1 the whole cell rearranged. Started from the same rearrangement, the perfect supercell falls by 0.16 eV in PBEsol, so at the search's rough settings the crystal itself isn't stable.", "The study goes on without counting those runs of the defect, so none of the numbers below is settled. That leaves no calculated state at a charge of +1, though one there may be stable. It may lie far lower, so any formation energy below may be far too high, and any charge beyond those that were calculated is a guess. As the Fermi level rises through the gap, the defect's charge goes from 0 to −1. (0/−1) lies 0.17 eV above the valence-band top and 0.67 eV below the conduction-band bottom. At a charge of 0 the hole has a wide orbital made of the band's own states, so that hole's energy is counted from the valence-band top, and moves with it from r²SCAN to HSE06.", "At a charge of −1, its 2 nearest O (at first 1.86 Å away) move by under 0.05 Å on average. At a charge of 0, with one unpaired electron and 42% of the atoms' spin on eight Cu, its 2 nearest O (at first 1.86 Å away) move about 0.05 Å outwards.", "Formation energy, not settled: 0.94 eV with the Fermi level in mid-gap (1.19 eV at the valence-band top and 0.52 eV at the conduction-band bottom), under the conditions of growth that favour the defect most, with a chemical potential, counted from the element at 0 K, of 0.00 eV for Cu, in equilibrium with elemental Cu. These energies put the crystal 148 meV per atom above its competing phases of other formulas, so it is taken as level with them, which narrows the chemical potentials' range or fixes them.", "At a charge of 0 the defect can capture an electron from the conduction-band bottom, which frees 0.67 eV. Its luminescence isn't settled, since its levels aren't, so these numbers are only for information. The atoms then move, by 0.9 amu^½ Å in mass-weighted distance, and give 0.03 eV to phonons, so the emission peaks at 0.64 eV. They relax too little within the cell for the phonons' energy to be told from noise, but by a classical estimate the band is 0.10 eV wide at half its height at 300 K. As it came, that energy is 24 meV, for a Huang–Rhys factor of 1.3, which is only for information. The two states' parabolas cross 3.2 eV up, which is the classical barrier to capture without light. Any error in HSE06's gap passes into these energies.", "At a charge of +1 and −1 at least one starting structure didn't settle, or rearranged the whole cell, and is left out. It didn't settle on every site, so a lower one may have been missed.", "These further numbers aren't settled. States at a charge of +1 and −1 aren't counted, since the whole cell rearranged. If they are counted, then by r²SCAN's own states, at +1, 0 and −1, the charge is −1 throughout the gap, and the uncounted state at a charge of +1 misses being stable by 0.10 eV. A carrier in a wide orbital is counted from its band edge there, and moves with it from r²SCAN to HSE06. The energy of so spread a hole depends on the cell. At its one k-point, the perfect crystal's highest filled level lies 0.07 eV below the valence-band top. A rearranged cell's energy may include the 0.16 eV that the perfect supercell gains too. The formation energy in mid-gap is then 0.49 eV, under the conditions of growth that favour the defect most.", "The remaining notes are on the crystal's structure and ground state.", "The crystal's relaxation began in space group Pnma with 12 atoms in the primitive cell, and ended within 0.03 Å of the higher symmetry of space group Imma.", "Another structure of this formula, a measured one (COD 9007497) in space group Pn-3m, lies 122 meV per atom below the crystal."]}, "run_times": {"this_property": ["Our DFT code, r²SCAN single point (6 atoms, 135 k-points): 5 s on 4 vCPUs (AMD EPYC).", "Our DFT code, HSE06 single point with band energies (6 atoms, 192 k-points, bands at 1 k-point): 29 s on 16 vCPUs (AMD EPYC).", "Our DFT code, HSE06 single point (6 atoms, 192 k-points): 22 s on 16 vCPUs (AMD EPYC).", "Our DFT code, r²SCAN single point with band energies (6 atoms, 324 k-points, bands at 4 k-points): 7 s on 4 vCPUs (AMD EPYC).", "Our DFT code, r²SCAN DFPT permittivity and Born charges with their ground state (6 atoms, 135 k-points): 4.0 min on 4 vCPUs (AMD EPYC).", "Our DFT code, r²SCAN DFPT Γ-point phonons with their ground state (6 atoms, 135 k-points): 9.5 min on 4 vCPUs (AMD EPYC).", "pydefect, finite-size charge corrections, 14 runs: 2 to 3 s each on 4 vCPUs (AMD EPYC), summing to 29 s.", "Its runs, timed or not, include those on the perfect crystal, and any on an element, but not those behind its hull of competing phases."]}}